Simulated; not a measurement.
{"formula": "NiCoMnF6", "space_group": "P4_2nm", "property": "magnetic ground state among collinear orders", "method": {"name": "r²SCAN+U (U = 2.4 eV on Ni, 2.3 eV on Co and 1.7 eV on Mn)", "program": "dft", "known_error": "On oxides and halides with a U in our tests, it told rightly whether a magnet has a net moment or is an antiferromagnet in 158 of 184, missed measured ordered moments by 0.3 μB on average, and gave an order to 10 of 11 that really have none. Its competing phases and elements may have used one too. Put on one zero, their energies agreed within 0.13 meV per atom in nine of ten, but about one magnetic run in fifty ended in another state."}, "notes": ["The moments are spins alone, and a site's is that within a sphere whose radius is about 0.4 of its atom's shortest bond.", "In our tests on five chlorides and bromides, the gap in r²SCAN with a U was up to 1.5 eV too narrow. We have tested no fluoride, whose gap may be several eV too narrow."], "caution": "Some of these results are doubtful; see the notes after them.", "structure": {"cell": {"a": 4.753, "c": 9.537}, "sites": [["Ni", "2a", 0, 0, 0], ["Co", "2a", 0, 0, 0.334], ["Mn", "2a", 0, 0, 0.6665], ["F", "4c", 0.1892, 0.1892, 0.1642], ["F", "4c", 0.1987, 0.1987, 0.8402], ["F", "4c", 0.202, 0.202, 0.4963]], "relaxed_in": "r²SCAN+U (U = 2.4 eV on Ni, 2.3 eV on Co and 1.7 eV on Mn)", "starting_structure": "a calculated one from the Alexandria database"}, "values": {"magnetic_order": "antiferromagnetic", "kind_of_order_is_decided_in_this_method": true, "net_moment_μB_per_formula_unit": 0.0, "site_moments_μB": {"Ni": [1.75, -1.75], "Co": [2.64, -2.64], "Mn": [4.24, -4.24]}, "list_of_orders": [{"order": "the ground state's order (spins opposed in none of the Co–Mn pairs at 3.18 Å, none of the Mn–Ni pairs at 3.19 Å and all of the Co–Ni pairs at 3.72 Å)", "energy_meV_per_magnetic_atom": -22}, {"order": "Co and Mn opposed to Ni (spins opposed in none of the Co–Mn pairs at 3.18 Å, all of the Mn–Ni pairs at 3.19 Å and all of the Co–Ni pairs at 3.72 Å)", "energy_meV_per_magnetic_atom": -17.2}, {"order": "spins opposed in half of the Co–Mn pairs at 3.18 Å, all of the Mn–Ni pairs at 3.19 Å and half of the Co–Ni pairs at 3.72 Å", "energy_meV_per_magnetic_atom": -16.0}, {"order": "Mn opposed to Ni and Co (spins opposed in all of the Co–Mn pairs at 3.18 Å, all of the Mn–Ni pairs at 3.19 Å and none of the Co–Ni pairs at 3.72 Å)", "energy_meV_per_magnetic_atom": -14.8}, {"order": "Co opposed to Ni and Mn (spins opposed in all of the Co–Mn pairs at 3.18 Å, none of the Mn–Ni pairs at 3.19 Å and all of the Co–Ni pairs at 3.72 Å)", "energy_meV_per_magnetic_atom": -13.5}, {"order": "parallel spins", "energy_meV_per_magnetic_atom": 0}]}, "ground_state": {"method": "r²SCAN+U", "program": "dft", "energy_above_hull_meV_per_atom": 3}, "notes_on_the_results": {"notes": ["By their coarse meshes of k-points, the list's energies can be several meV off.", "Spins are parallel out to 3.19 Å, and opposed in all of the Co–Ni pairs at 3.72 Å and in all of the Mn–Ni pairs at 3.72 Å. The spins form alternating (100) layers, 2.4 Å apart.", "This is the lowest state found from 36 collinear starts. The list's distances and energies, per Ni or Co or Mn atom, are from rougher runs with fewer k-points, on the structure relaxed from parallel spins. With the two compared states relaxed and with the full k-points, this state lies 23 meV per Ni or Co or Mn atom below parallel spins. The list leaves out further states, from −15.5 up.", "The electrons with a U may settle in several states, and this is the lowest that a search found in this cell."]}}